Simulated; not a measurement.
{"formula": "PrInO3", "space_group": "Pnma", "property": "electric field gradients and quadrupole couplings", "method": {"name": "r²SCAN", "program": "our DFT code", "known_error": "In our tests on 74 crystals, 83 quadrupole couplings of various elements lay typically 10% from the measured ones, and within 25% four times in five, though small ones can be far off."}, "notes": ["The gradients are for atoms at rest. Vzz is the tensor's principal value of largest size. A coupling is the size of eQVzz/h, for the isotope's tabulated quadrupole moment Q (Stone, IAEA, INDC(NDS)-0833, 2021). A site's number counts its element's sites in the structure's order.", "Spin–orbit coupling is left out, which can move the gradients at and beside In. In our tests it moved some heavy elements' by next to nothing, and Bi's in Bi₂Se₃ by over half.", "Any hyperfine field from the 4f moments of Pr is left out.", "The remaining notes are on the crystal's structure and ground state.", "Pr is calculated as trivalent, with its 4f electrons held in the core, so their moment and levels are left out. Its PAW file is pslibrary's, regenerated with an added f projector that was set by agreement with VASP.", "Pr's filled 4f level can really lie above the anions' bands, and narrow the gap greatly.", "The gap in r²SCAN is usually too narrow, unless a real 4f level lies inside it."], "caution": "Some of these results are doubtful; see the notes after them.", "structure": {"cell": {"a": 5.958, "b": 8.205, "c": 5.676}, "sites": [["Pr", "4c", 0.0606, 0.25, 0.4812], ["In", "4a", 0, 0, 0], ["O", "4c", 0.4526, 0.25, 0.6182], ["O", "8d", 0.1971, 0.5618, 0.6945]], "relaxed_in": "r²SCAN", "starting_structure": "a calculated one from the Materials Project"}, "values": {"sites": {"Pr": {"Vzz_1e21_V_per_m2": null}, "In": {"Vzz_1e21_V_per_m2": -2.33, "asymmetry": 0.92, "Vzz_axis": "at 19° to its shortest bond (to O)", "isotope": "115In", "quadrupole_coupling_size_MHz": 43.5, "highest_NQR_line_MHz": 6.72}, "O1": {"Vzz_1e21_V_per_m2": 5.1, "asymmetry": 0.19, "isotope": "17O", "quadrupole_coupling_size_MHz": 3.16, "highest_NQR_line_MHz": 0.94}, "O2": {"Vzz_1e21_V_per_m2": 5.11, "asymmetry": 0.35, "isotope": "17O", "quadrupole_coupling_size_MHz": 3.16, "highest_NQR_line_MHz": 0.927}}}, "ground_state": {"method": "r²SCAN", "program": "our DFT code", "energy_above_hull_meV_per_atom": 0, "magnetic_order_without_4f_moments": "none"}, "notes_on_the_results": {"notes": ["In 10²¹ V/m², Vzz comes out as −14.1 (asymmetry 0.50) at Pr. That isn't given as a value, since the 4f electrons are frozen as a round shell, which leaves out their own gradient.", "By Löwdin's projections, In's p orbital along the axis of Vzz holds 0.43 electrons, and the two across it 0.42 each on average. These counts move charge from anions to cations, so they compare only between sites with like neighbours, and to about 0.03 electron. In our tests an imbalance of under 0.2 electron followed the gradient poorly.", "Where the asymmetry is near 1, Vzz's sign and axis say little.", "The remaining notes are on the crystal's structure and ground state.", "Learned potentials relaxed some other structures of this formula and put them higher, and DFT didn't calculate them, so one may still be lower."]}, "run_times": {"this_property": ["Our DFT code, r²SCAN single point with electric field gradients (20 atoms, 150 k-points): 19 s on 4 vCPUs (AMD EPYC).", "Our DFT code, r²SCAN single point (20 atoms, 150 k-points): 27 s on 4 vCPUs (AMD EPYC).", "Together these used 3.1 vCPU-minutes."]}}